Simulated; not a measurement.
{"formula": "MgFe2O4", "space_group": "Imma", "property": "the elastic constants, and the bulk, shear and Young's moduli, in a hybrid", "method": {"name": "small strains in a hybrid, starting from the crystal as relaxed in B3LYP", "program": "dft", "run_in": "B3LYP", "as_run": ["The DFT code strained the relaxed crystal in B3LYP. Its stresses aren't corrected for its coarse k-mesh, since r²SCAN may not hold this insulator's state."], "by_quantity": ["elastic constant C₁₁, elastic constant C₁₂, elastic constant C₁₃, elastic constant C₃₃, elastic constant C₄₄, elastic constant C₆₆: B3LYP; in the model cell's axes, which needn't be the real crystal's"], "in_general": "The crystal is strained slightly along each independent direction, in the hybrid that relaxed it and its own magnetic order. Each cell's atoms are relaxed on a coarse k-mesh, and r²SCAN's change of stress on a fine one corrects for that, except in a magnetic or correlated insulator, or where a strain nearly closes r²SCAN's gap. The moduli are Hill's means at 0 K. The DFT code relaxes the crystal and each strained cell's atoms, and gives the stresses. Our own scripts combine them and fit the constants.", "caveats": ["The real crystal is a cubic spinel that is mostly inverse, with Mg and Fe mixed on the octahedral sites. This is an ordered model of the wholly inverse one, in Imma, whose a and b axes lie at 45° to the cube's."]}, "caution": "Some of these results are doubtful; see the notes after them.", "values": {"bulk_modulus_in_GPa": 176, "shear_modulus_in_GPa": 85, "Young's_modulus_in_GPa": 221}, "structure": {"cell": {"a": 5.953, "b": 5.962, "c": 8.401}, "sites": [["Mg", "4a", 0, 0, 0], ["Fe", "4c", 0.25, 0.25, 0.25], ["Fe", "4e", 0, 0.25, 0.6194], ["O", "8h", 0, 0.0128, 0.2489], ["O", "8i", 0.2414, 0.25, 0.0121]], "relaxed_in": "B3LYP", "starting_structure": "a guess, made by putting its elements into the structure of NiFe2O4 from the Materials Project"}, "notes_on_the_results": {"notes": ["The DFT code strained the relaxed crystal in B3LYP. Its stresses aren't corrected for its coarse k-mesh, since r²SCAN may not hold this insulator's state.", "Elastic constants in GPa (atoms relaxed under strains of about 1%, x along a and y in the plane of a and b): C₁₁ = 302, C₁₂ = 95.3, C₁₃ = 129, C₂₂ = 295, C₂₃ = 136, C₃₃ = 264, C₄₄ = 102, C₅₅ = 104, C₆₆ = 64.5.", "A polycrystal, by Hill's mean: bulk modulus 176 GPa, shear modulus 85.4 GPa, Young's modulus 221 GPa, Poisson's ratio 0.29."]}, "run_times": {"this_calculation": ["B3LYP relaxation in a fixed cell for the elastic constants, 7 runs (14 atoms, 4×4×4 k-mesh, spin-polarised): from 41 s (4 steps) to 3.0 min (3 steps) on 16 vCPUs, summing to 12 min."]}}